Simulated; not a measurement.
{"formula": "C2H5N5", "space_group": "P3_1", "property": "spin–orbit splittings at the band edges", "method": {"name": "r²SCAN with spin–orbit coupling", "program": "dft", "known_error": "In our tests on 11 semiconductors with no atom heavier than tellurium, r²SCAN's split-off energies were typically 5% under the measured ones (in Carrier and Wei, arXiv:cond-mat/0403409), while its gaps are usually too narrow, and its spin splittings have had only one test against measurement (Sakano et al., arXiv:1205.3005)."}, "notes": ["The bands, and so the gap, were made self-consistent with spin–orbit coupling, with no atom moved.", "Coordinates of k are in the reciprocal axes of the conventional cell.", "The remaining notes are on the crystal's structure and ground state.", "In a crystal of molecules, the gap in r²SCAN+rVV10 was typically 35 to 45% narrower than by G₀W₀ in our tests."], "values": {"r²SCAN_gap_without_the_coupling_eV": 5.59, "r²SCAN_gap_with_the_coupling_eV": 5.59, "valence_top_at": "near k = (0, 0, 0.33)", "conduction_bottom_at": "Γ", "valence_spin_splitting_meV": 1, "conduction_spin_splitting_meV": 0, "conduction_spin_splitting_coefficient_α_eV_Å": "under 0.05"}, "structure": {"cell": {"a": 7.172, "c": 6.834}, "sites": [["C", "3a", 0.0141, 0.3908, 0], ["C", "3a", 0.0503, 0.4124, 0.7847], ["H", "3a", 0.0656, 0.1295, 0.7322], ["H", "3a", 0.2215, 0.5138, 0.7515], ["H", "3a", 0.2349, 0.0192, 0.2054], ["H", "3a", 0.2869, 0.1889, 0.3921], ["H", "3a", 0.5223, 0.0361, 0.3857], ["N", "3a", 0.2256, 0.0254, 0.3583], ["N", "3a", 0.2336, 0.0066, 0.775], ["N", "3a", 0.3108, 0.0344, 0.9578], ["N", "3a", 0.4624, 0.4639, 0.4438], ["N", "3a", 0.4898, 0.0292, 0.9601]], "relaxed_in": "r²SCAN+rVV10", "starting_structure": "a measured one from the Crystallography Open Database"}, "ground_state": {"method": "r²SCAN+rVV10", "program": "dft", "energy_above_hull_meV_per_atom": 206, "magnetic_order": "none"}, "notes_on_the_results": {"notes": ["Without the coupling, the conduction edge at Γ has three levels within 228 meV. With it, the second pair of levels there lies 228 meV higher than the first, and the third 228 meV higher. The closest fit to one threefold level has a split-off energy of under 1 meV. That doesn't count as a value, since unrelated levels can fit so small an energy by chance.", "Without the coupling, the valence edge isn't a threefold level that lies clear of the other bands, so it gets no split-off energy.", "Spins at the valence edge: the band's two branches lie 1.0 meV apart. The edge lies 0.153 Å⁻¹ from A, where time reversal makes them meet, and 6.9 meV higher than the band there. That is more than the splitting, so the edge has been moved by something else, and no linear coefficient describes it.", "Spins at the conduction edge: the band's two branches lie within 1 meV of each other. Near Γ they have no splitting that is linear in k, or one with a coefficient under 0.05 eV Å."]}, "run_times": {"this_property": ["r²SCAN single point (36 atoms, 4×4×4 k-mesh): 15 s on 4 vCPUs (Intel Xeon).", "r²SCAN single point (36 atoms, 150 k-points): 9 s on 16 vCPUs (Intel Xeon).", "r²SCAN single point with band energies, 2 runs (36 atoms, 4×4×4 k-mesh): 8 s (bands at 17 k-points) and 11 s (bands at 48 k-points) on 16 vCPUs (AMD EPYC).", "r²SCAN+SOC single point with band energies (36 atoms, 4×4×4 k-mesh, with a search for the band edges over many further k-points): 34 s on 16 vCPUs (AMD EPYC).", "Together these used 18 vCPU-minutes."]}}